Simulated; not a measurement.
{"formula": "Cr2C", "space_group": "P-3m1", "property": "magnetic ordering temperature, exchange couplings and magnons", "method": {"name": "r²SCAN linear response, with a classical Monte Carlo", "program": "The DFT code and UppASD 6.0.2"}, "notes": ["The spins are turned slightly, with all the electrons free to relax, and the energy is mapped on E = −Σ J e·e over pairs of unit vectors, so a positive J favours parallel spins.", "The model leaves out anisotropy, which can hold a collinear order against a small gain.", "The Curie–Weiss temperature is much rougher than an ordering temperature, and can have the wrong sign where couplings compete.", "A coupling's neighbours are the number of such pairs that an atom of its first site has, on average.", "The remaining notes are on the crystal's structure and ground state.", "r²SCAN puts the magnetic metals Cr, Fe and Co too low in energy beside many of their compounds, so one that has been made can seem unstable, most of all where that element is among its competing phases.", "r²SCAN can give a metal moments that are too large, or that the real one lacks, and can choose the wrong order."], "caution": "Some of these results are doubtful; see the notes after them.", "structure": {"cell": {"a": 2.838, "c": 4.346}, "sites": [["Cr", "2d", "1/3", "2/3", 0.2531], ["C", "1a", 0, 0, 0]], "relaxed_in": "r²SCAN", "starting_structure": "a calculated one from the Materials Project"}, "values": {"neel_temperature_K": null, "mean_field_temperature_K": null, "curie_weiss_temperature_K": -1170, "model_keeps_the_order": false, "magnon_bandwidth_meV": null, "mean_spins_with_what_they_induce_μB": {"Cr": 1.33}, "chief_couplings": [{"pair": "Cr–Cr", "distance_Å": 2.7, "neighbours": 3, "spins": "67% opposed", "J_meV": -36.4}, {"pair": "Cr–Cr", "distance_Å": 2.74, "neighbours": 1, "spins": "parallel", "J_meV": -17.4}, {"pair": "Cr–Cr", "distance_Å": 2.74, "neighbours": 2, "spins": "opposed", "J_meV": 1.1}, {"pair": "Cr–Cr", "distance_Å": 2.84, "neighbours": 2, "spins": "parallel", "J_meV": -13.2}, {"pair": "Cr–Cr", "distance_Å": 2.84, "neighbours": 4, "spins": "opposed", "J_meV": -6.8}, {"pair": "Cr–Cr", "distance_Å": 3.92, "neighbours": 1, "spins": "parallel", "J_meV": 7.9}, {"pair": "Cr–Cr", "distance_Å": 3.92, "neighbours": 2, "spins": "parallel", "J_meV": 4.1}, {"pair": "Cr–Cr", "distance_Å": 3.95, "neighbours": 3, "spins": "parallel", "J_meV": -2.9}, {"pair": "Cr–Cr", "distance_Å": 4.84, "neighbours": 2, "spins": "opposed", "J_meV": -21.5}, {"pair": "Cr–Cr", "distance_Å": 4.84, "neighbours": 4, "spins": "half opposed", "J_meV": -5.7}, {"pair": "Cr–Cr", "distance_Å": 5.19, "neighbours": 8, "spins": "half opposed", "J_meV": -3.3}, {"pair": "Cr–Cr", "distance_Å": 5.19, "neighbours": 4, "spins": "opposed", "J_meV": -1.9}, {"pair": "Cr–Cr", "distance_Å": 5.68, "neighbours": 2, "spins": "parallel", "J_meV": 5.9}, {"pair": "Cr–Cr", "distance_Å": 5.68, "neighbours": 4, "spins": "parallel", "J_meV": 1.2}]}, "ground_state": {"method": "r²SCAN", "program": "dft", "energy_above_hull_meV_per_atom": 82, "magnetic_order": "antiferromagnetic"}, "notes_on_the_results": {"notes": ["The state that began with all its spins parallel has lost its moments, and lies 56 meV per spin above this order in r²SCAN, which is far less than parallel spins do in the model. So its spins don't follow the model, and none of these values can be relied on.", "In this calculation it is a metal.", "All of one atom's couplings add up to: Cr +107 meV. In such a sum each counts as positive where it favours this order. The model fades them out between 12 and 24 Å, and each sum is of the faded ones, though the chief couplings are given whole. Pairs that the crystal's symmetry relates have different couplings in this order, which no Heisenberg model on a rigid lattice would give. One cause may be that the order strains the cell, so that the pairs' lengths differ from those listed by up to 0.12 Å. The couplings are therefore averaged, and then add up to: Cr +128 meV. In the model, parallel spins lie 215 meV per spin above this order, with the structure held.", "In the model this order is stable against every small turn, so no spiral, canting or other order lies lower. That is for the averaged couplings. With those that were calculated, a small turn lowers this order's energy markedly, so a canted state or another order may lie lower.", "In a classical Monte Carlo (UppASD) it orders at 311 K, against 496 K in mean field. Couplings that oppose this order cancel 61% of those that favour it. The Monte Carlo's figure is sensitive to errors in that share.", "Magnons, by UppASD's linear spin-wave theory without anisotropy: their band is 264 meV wide, and long waves travel at 120 km/s in the fastest direction. The long waves' speed in the slowest direction couldn't be settled. The higher magnons would be broadened by the electrons' spin flips.", "Since the couplings that were calculated leave this order far from stable, neither its ordering temperatures nor its magnons count as values.", "The response is on a k-mesh of 1,584 points, with a smearing of 0.1 eV.", "A metal's distant couplings converge slowly. In our test on 142 metals of up to 16 atoms, by the force theorem, a k-mesh 1.5 times as fine, with the couplings faded out by 36 Å, changed the mean-field temperature by a median 1%. It changed those stiffnesses and magnon speeds that we would give as values by a median 3%, and one in ten by over 14%, and it reversed the order's stability against small turns in 9 of the metals.", "The remaining notes are on the crystal's structure and ground state.", "Another structure of this formula, one built by analogy with a form of V₂C, in space group Pbcn, lies 76 meV per atom below the crystal.", "In its magnetic order, a distortion strains the crystal by up to 2.1% and shifts atoms by up to 0.02 Å, which is averaged out in the structure that is given."]}, "run_times": {"this_property": ["r²SCAN single point (6 atoms, 224 k-points, spin-polarised, light settings): 8 s on 4 vCPUs (Intel Xeon).", "r²SCAN single point with exchange couplings (6 atoms, 1,584 k-points, spin-polarised): 37 min on 8 vCPUs (Intel Xeon).", "UppASD, classical Heisenberg Monte Carlo temperature scan with the model's ground state and spin waves (4 spins and 7,622 couplings per cell, supercells of some thousands of spins): 15 min on 4 vCPUs (Intel Xeon).", "Together these used 6.0 vCPU-hours."]}}